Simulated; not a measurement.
{"formula": "Zn11GaSn", "space_group": "C2/m", "property": "electric field gradients and quadrupole couplings", "method": {"name": "r²SCAN", "program": "dft", "known_error": "In our tests on 74 crystals, 83 quadrupole couplings of various elements lay typically 10% from the measured ones, and within 25% four times in five, though small ones can be far off."}, "notes": ["The gradients are for atoms at rest. Vzz is the tensor's principal value of largest size. A coupling is the size of eQVzz/h, for the isotope's tabulated quadrupole moment Q (Stone, IAEA, INDC(NDS)-0833, 2021). A site's number counts its element's sites in the structure's order.", "Spin–orbit coupling is left out, which can move the gradients at and beside Sn. In our tests it moved some heavy elements' by next to nothing, and Bi's in Bi₂Se₃ by over half.", "The remaining notes are on the crystal's structure and ground state.", "r²SCAN puts grey tin, the reference for Sn, about 0.1 eV per atom too far below white tin, the metal (against the real difference in Mehl et al., arXiv:2010.07168). So a metal's formation energy can be about 0.1 eV too high for each Sn atom, as our fit to measured intermetallics also finds, with a wide scatter. That changes its energy above the hull only where elemental Sn is a competing phase."], "caution": "Some of these results are doubtful; see the notes after them.", "values": {"sites": {"Zn1": {"Vzz_1e21_V_per_m2": 1.52, "asymmetry": 0.38, "isotope": "67Zn", "quadrupole_coupling_size_MHz": 4.48, "highest_NQR_line_MHz": 1.31}, "Zn2": {"Vzz_1e21_V_per_m2": 2.12, "asymmetry": 0.43, "isotope": "67Zn", "quadrupole_coupling_size_MHz": 6.24, "highest_NQR_line_MHz": 1.81}, "Zn3": {"Vzz_1e21_V_per_m2": -1.86, "asymmetry": 0.96, "isotope": "67Zn", "quadrupole_coupling_size_MHz": 5.47, "highest_NQR_line_MHz": 1.46}, "Zn4": {"Vzz_1e21_V_per_m2": 2.13, "asymmetry": 0.87, "isotope": "67Zn", "quadrupole_coupling_size_MHz": 6.27, "highest_NQR_line_MHz": 1.7}, "Ga": {"Vzz_1e21_V_per_m2": 2.22, "asymmetry": 0.4, "Vzz_axis": "at 54° to its shortest bond (to Zn)", "isotope": "69Ga", "quadrupole_coupling_size_MHz": 9.19, "highest_NQR_line_MHz": 4.71}, "Sn": {"Vzz_1e21_V_per_m2": 1.24, "asymmetry": 0.41}}}, "structure": {"cell": {"a": 5.208, "b": 12.586, "c": 6.825, "beta": 112.8}, "sites": [["Zn", "2a", 0, 0, 0], ["Zn", "4f", 0.25, 0.25, 0.5], ["Zn", "8j", 0.1096, 0.1132, 0.7225], ["Zn", "8j", 0.1909, 0.3216, 0.8538], ["Ga", "2b", 0, 0.5, 0], ["Sn", "2d", 0, 0.5, 0.5]], "relaxed_in": "r²SCAN", "starting_structure": "a calculated one from the Alexandria database"}, "ground_state": {"method": "r²SCAN", "program": "dft", "energy_above_hull_meV_per_atom": 101, "magnetic_order": "none"}, "notes_on_the_results": {"notes": ["At Ga, a coarser mesh of k-points changes the gradient by 7%.", "By Löwdin's projections, Ga's p orbital along the axis of Vzz holds 1.01 electrons, and the two across it 1.19 each on average. These counts move charge from anions to cations, so they compare only between sites with like neighbours, and to about 0.03 electron. In our tests an imbalance of under 0.2 electron followed the gradient poorly.", "At Zn1, Zn2, Zn3, Zn4 and Sn, a coarser mesh of k-points may change the gradient by up to a quarter, or by 0.04 × 10²¹ V/m² where it is small.", "Where the asymmetry is near 1, Vzz's sign and axis say little."]}, "run_times": {"this_property": ["r²SCAN single point with electric field gradients, 2 runs (13 atoms): 15 s (450 k-points) and 38 s (900 k-points) on 16 vCPUs.", "r²SCAN single point (13 atoms, 450 k-points): 24 s on 16 vCPUs (AMD EPYC).", "Together these used 21 vCPU-minutes."]}}